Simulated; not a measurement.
{"formula": "In3Ga4Sn", "space_group": "Pmmn", "property": "orbital make-up of the electronic states", "method": {"name": "r²SCAN, with Löwdin's projections of the states", "program": "our DFT code", "known_error": "In our tests on 61 crystals, our DFT code and VASP agreed within 0.05 eV on a centre and 1 point on a share nine times in ten, but another choice of orbitals often changes a share by 10 to 60% of itself, and typically moves a centre by 0.1 eV, or by 0.3 for an early metal's d and 0.7 for a metal's p."}, "notes": ["Our DFT code projects the states on free atoms' orbitals, made orthogonal by Löwdin's method, and our own script averages over energy, so counts and shares are approximate.", "A shell's centre is the mean energy of the middle 80% of its filled states, over all its element's atoms, and its marks are the means around their 10% and 90% points. Its count includes its share of the bonds, so a formally empty shell has one too.", "Energies are from the Fermi level, and states are counted down to −17 eV. A shell may have gaps between its marks, so its centre is a mean and needn't be a level. Weight in a distant band can pull a mark far out, and the centre too.", "Densities of states are of both spins, and are converged to about 5%, except beside narrow peaks and in dips. Those at the Fermi level are averaged over about 0.1 eV, so beside a steep edge they take in its tail.", "The rest of the states lies in shells that aren't named, such as most elements' outer s, or in no orbital, as between the atoms.", "These states are calculated without spin–orbit coupling, which would split In 5p and Sn 5p.", "The remaining notes are on the crystal's structure and ground state.", "r²SCAN puts grey tin, the reference for Sn, about 0.1 eV per atom too far below white tin, the metal (against the real difference in Mehl et al., arXiv:2010.07168). So a metal's formation energy can be about 0.1 eV too high for each Sn atom, as our fit to measured intermetallics also finds, with a wide scatter. That changes its energy above the hull only where elemental Sn is a competing phase."], "structure": {"origin_choice": 2, "cell": {"a": 3.995, "b": 6.16, "c": 14.927}, "sites": [["In", "2a", 0.25, 0.25, 0.0512], ["In", "4e", 0.25, 0.5055, 0.8046], ["Ga", "2a", 0.25, 0.25, 0.6358], ["Ga", "2b", 0.25, 0.75, 0.0895], ["Ga", "4e", 0.25, 0.0413, 0.3472], ["Sn", "2b", 0.25, 0.75, 0.5106]], "relaxed_in": "r²SCAN", "starting_structure": "a calculated one from the Alexandria database"}, "values": {"filled_shells": {"In 5s": {"electrons_per_atom": 1.2, "centre_eV": -4.79, "lower_mark_eV": -8.7, "upper_mark_eV": -1.2}, "In 5p": {"electrons_per_atom": 1.7, "centre_eV": -3.76, "lower_mark_eV": -8.4, "upper_mark_eV": -0.6}, "Ga 4s": {"electrons_per_atom": 1.2, "centre_eV": -5.78, "lower_mark_eV": -9.8, "upper_mark_eV": -1.5}, "Ga 4p": {"electrons_per_atom": 2.0, "centre_eV": -3.8, "lower_mark_eV": -8.7, "upper_mark_eV": -0.6}, "Sn 5s": {"electrons_per_atom": 1.6, "centre_eV": -6.27, "lower_mark_eV": -10.1, "upper_mark_eV": -1.7}, "Sn 5p": {"electrons_per_atom": 2.1, "centre_eV": -3.32, "lower_mark_eV": -8.6, "upper_mark_eV": -0.6}}, "states_at_the_fermi_level_per_eV_per_atom": 0.44, "mean_states_per_eV_per_atom_in_ranges_from_the_fermi_level": {"−1.5 to 0 eV": 0.41, "−0.3 to 0 eV": 0.39, "0 to 0.3 eV": 0.41, "0 to 1.5 eV": 0.44}, "shares_at_the_fermi_level_percent": {"Ga 4p": 38, "In 5p": 26, "Sn 5p": 11, "In 5s": 10, "Ga 4s": 10, "Sn 5s": 2, "the rest": 2}, "states_at_the_fermi_level_per_eV_per_atom_of_its_element": {"In 5s": 0.12, "In 5p": 0.31, "Ga 4s": 0.087, "Ga 4p": 0.33, "Sn 5s": 0.087, "Sn 5p": 0.39}}, "ground_state": {"method": "r²SCAN", "program": "our DFT code", "energy_above_hull_meV_per_atom": 95, "magnetic_order": "none"}, "notes_on_the_results": {"notes": ["Within 1.5 eV of the Fermi level the density of states, per eV and atom and averaged over about 0.1 eV, is highest (0.46) at +1.05 eV. Within 1.5 eV of the Fermi level it is lowest (0.38) at −0.20 eV."]}, "run_times": {"this_property": ["Our DFT code, r²SCAN single point with density of states (16 atoms, 162 k-points, 935-point k-mesh for the density of states): 1.7 min on 16 vCPUs (Intel Xeon)."]}}